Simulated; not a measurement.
{"material": "amorphous Al₀.₉Ca₀.₁O₁.₄₅ on 4H-SiC", "family": "amorphous insulators on GaN and silicon carbide", "design": {"channel": "4H-SiC", "host": "Al", "guest": "Ca", "share": 0.1, "nitrogen": 0}, "what": "one cell of amorphous Al₀.₉Ca₀.₁O₁.₄₅", "formula": "Al46Ca5O74", "method": "Quenched from the melt with the learned potential PET-MAD, which also gave the vibrations, and relaxed with its cell in r²SCAN (our DFT code). The gap with vibrations is from one snapshot, so its difference from the gap at rest is noisy. A gap is at Γ. It passes over one filled level for every 20 anions, and up to as many empty ones that are spread over fewer than ten atoms. Our DFT code is version 0.2.0, and VASP is version 6.6.1, in our patched build r10. PET-MAD gives forces in two ways, as the gradient of its energy and by a quicker direct prediction, which needn't agree with it. This cell was quenched with the gradient, and the glasses in the method's own check against measurements with the direct forces. The optical permittivity is from r²SCAN in VASP.", "check_against_measurements": {"summary": "Barriers for holes were compared with 18 photoemission values from three groups, mostly of simple oxides on GaN. A change of insulator within one group's values was 0.63 eV off, against 1.03 eV for predicting no change, but among the metal oxides alone it was hardly better than predicting no change. Barriers for electrons failed the same check (1.6 eV off, no better than no change), and oxynitrides, the interface's own dipole and the other properties are unchecked.", "properties": {"barrier for holes": {"bar": "missed, with an error in a change of 0.63 eV, where 0.5 was allowed and predicting no change gives 1.03", "least_change_taken_as_resolved": "0.65 eV"}}, "failed": {"barrier for electrons": "an error in a change of 1.63 eV, against a bar of 0.50 and 1.60 for predicting no change"}}, "known_limit": "Against 12 measured cases on GaN and SiC, ten of this method's conduction edges were within about 0.8 eV, as often high as low. MgO's was about 3 eV too low, and that of an oxide of Al and Ti 1.5 eV too high. So a change in the barrier for electrons between insulators was no better than predicting none.", "caveats": ["By our own rule, a cell is partly crystallised if its cations' strongest Bragg peak is over half a perfect crystal's. Glassy ones have 0.15 to 0.4 of it, and some lie between.", "The hybrid's gaps of these glasses can miss those of real films by about 2 eV either way. Silica's is 9.9 eV against a measured 8.9 (Afanas'ev and Stesmans, 2000), and MgO's barriers on GaN are 2.3 eV for holes and 0.1 for electrons, against a measured 1.2 and 2.8 (Supardan and colleagues, 2019)."], "quench_ps": 13.8, "partly_crystallised": false, "density_g_cm3": 2.898, "optical_permittivity_zz": 2.67, "gap_ev": {"r2scan": 4.441, "hse06": 5.494, "dielectric_dependent_pbe0": 7.461, "dielectric_dependent_pbe0_with_vibrations": 7.28}, "cations": {"Al": {"anions_around": 4.391, "median_bond_angstrom": 1.798}, "Ca": {"anions_around": 5.8, "median_bond_angstrom": 2.422}}, "largest_force_left_ev_angstrom": 0.042, "structure_from_learned_potential": {"lattice_angstrom": [[11.469, 0.0, 0.0], [0.0, 11.469, 0.0], [0.0, 0.0, 11.469]], "sites_fractional": [["O", 0.5605, 0.3948, 0.6955], ["O", 0.3984, 0.5806, 0.7387], ["Al", 0.6713, 0.2992, 0.0233], ["O", 0.2663, 0.0557, 0.3527], ["Al", 0.0895, 0.425, 0.3537], ["O", 0.831, 0.1897, 0.3295], ["O", 0.0117, 0.0355, 0.0479], ["Al", 0.5442, 0.3832, 0.5403], ["Al", 0.986, 0.6609, 0.0736], ["O", 0.8678, 0.551, 0.0803], ["O", 0.231, 0.0839, 0.1342], ["O", 0.6039, 0.2332, 0.8918], ["Al", 0.7587, 0.5379, 0.4582], ["Al", 0.0627, 0.6392, 0.3487], ["O", 0.7443, 0.7735, 0.0154], ["Al", 0.5031, 0.9051, 0.6297], ["O", 0.5405, 0.8013, 0.0772], ["Ca", 0.6007, 0.6071, 0.703], ["O", 0.2375, 0.1546, 0.5429], ["Al", 0.1124, 0.885, 0.4552], ["O", 0.3721, 0.1669, 0.8709], ["O", 0.758, 0.1677, 0.0565], ["O", 0.1622, 0.3663, 0.8228], ["Al", 0.8856, 0.1002, 0.9778], ["O", 0.1724, 0.303, 0.3961], ["O", 0.9636, 0.8187, 0.0668], ["Al", 0.8561, 0.5116, 0.8991], ["O", 0.7744, 0.2833, 0.7149], ["O", 0.9535, 0.1819, 0.8594], ["O", 0.8201, 0.047, 0.7297], ["O", 0.0458, 0.0278, 0.4661], ["Al", 0.6619, 0.9116, 0.0379], ["Al", 0.7579, 0.0194, 0.5841], ["O", 0.1581, 0.2202, 0.9998], ["O", 0.9559, 0.2394, 0.1014], ["O", 0.63, 0.9747, 0.6752], ["Al", 0.4671, 0.7837, 0.2089], ["Al", 0.2752, 0.3029, 0.5178], ["O", 0.5943, 0.9865, 0.9124], ["O", 0.399, 0.9193, 0.2278], ["Al", 0.1096, 0.4199, 0.6931], ["O", 0.4067, 0.4975, 0.9711], ["Al", 0.9937, 0.8511, 0.2164], ["Ca", 0.3895, 0.2592, 0.2172], ["O", 0.124, 0.8829, 0.299], ["O", 0.5025, 0.1341, 0.3042], ["Al", 0.8278, 0.7823, 0.6395], ["O", 0.7715, 0.8131, 0.7816], ["Al", 0.0464, 0.7197, 0.7904], ["O", 0.4468, 0.1006, 0.0677], ["Al", 0.3298, 0.5723, 0.2948], ["O", 0.1303, 0.6257, 0.0512], ["Al", 0.4165, 0.6227, 0.8821], ["Al", 0.3103, 0.0238, 0.4996], ["O", 0.1926, 0.7522, 0.7685], ["O", 0.5678, 0.6532, 0.8828], ["O", 0.4182, 0.3239, 0.4801], ["O", 0.3466, 0.6869, 0.1886], ["O", 0.8237, 0.6432, 0.5518], ["O", 0.6438, 0.9739, 0.1767], ["O", 0.6138, 0.564, 0.1109], ["Al", 0.6199, 0.6873, 0.0165], ["Al", 0.4852, 0.4687, 0.0977], ["O", 0.9858, 0.3245, 0.6688], ["O", 0.3365, 0.7416, 0.9436], ["O", 0.8923, 0.943, 0.2852], ["Al", 0.9358, 0.0682, 0.3612], ["Al", 0.2452, 0.956, 0.2234], ["O", 0.0076, 0.4153, 0.2319], ["O", 0.0518, 0.1392, 0.2796], ["O", 0.0706, 0.735, 0.4674], ["Al", 0.7773, 0.2459, 0.4661], ["Ca", 0.3572, 0.3773, 0.8018], ["O", 0.398, 0.4577, 0.2239], ["Al", 0.2476, 0.7168, 0.0689], ["Al", 0.1475, 0.1416, 0.4044], ["Al", 0.8935, 0.1822, 0.7103], ["O", 0.8063, 0.8837, 0.5325], ["O", 0.8074, 0.5129, 0.7497], ["O", 0.8623, 0.1492, 0.5493], ["O", 0.9657, 0.4082, 0.9482], ["Ca", 0.3021, 0.6995, 0.6133], ["O", 0.1816, 0.5477, 0.3163], ["O", 0.8055, 0.9675, 0.9477], ["Al", 0.5211, 0.6684, 0.4483], ["Al", 0.9895, 0.6355, 0.5664], ["O", 0.0119, 0.8568, 0.8659], ["Al", 0.9391, 0.4017, 0.1015], ["Al", 0.8687, 0.8147, 0.9232], ["O", 0.6261, 0.2615, 0.4858], ["O", 0.0078, 0.5259, 0.4464], ["O", 0.6825, 0.0492, 0.4509], ["Al", 0.507, 0.1175, 0.9251], ["O", 0.2355, 0.4088, 0.6123], ["O", 0.1892, 0.8575, 0.0987], ["O", 0.7226, 0.4139, 0.926], ["O", 0.0535, 0.5624, 0.6878], ["O", 0.6016, 0.5323, 0.497], ["O", 0.3793, 0.6216, 0.4298], ["O", 0.2228, 0.9731, 0.9106], ["O", 0.4592, 0.0245, 0.5278], ["Al", 0.0866, 0.15, 0.1252], ["Al", 0.5524, 0.1255, 0.4458], ["Al", 0.8253, 0.2245, 0.1834], ["O", 0.8084, 0.3978, 0.5074], ["Al", 0.2754, 0.1083, 0.978], ["O", 0.762, 0.5681, 0.3149], ["O", 0.934, 0.6557, 0.9021], ["O", 0.5327, 0.7617, 0.5702], ["O", 0.9731, 0.7592, 0.6623], ["O", 0.2459, 0.8897, 0.5262], ["O", 0.396, 0.8761, 0.7312], ["O", 0.561, 0.746, 0.3235], ["Al", 0.5035, 0.0311, 0.1927], ["Al", 0.6618, 0.3403, 0.7976], ["O", 0.7767, 0.3677, 0.1523], ["Ca", 0.715, 0.8801, 0.3494], ["Al", 0.8544, 0.4035, 0.657], ["Al", 0.7141, 0.9622, 0.8069], ["Al", 0.2895, 0.8508, 0.8347], ["Al", 0.0608, 0.2917, 0.9038], ["Al", 0.0902, 0.9146, 0.9858], ["Al", 0.747, 0.5208, 0.1775], ["O", 0.9833, 0.6964, 0.2364], ["O", 0.5456, 0.3294, 0.103]]}, "structure_after_r2scan": {"lattice_angstrom": [[11.673, -0.094, 0.057], [-0.094, 11.242, -0.137], [0.057, -0.137, 11.465]], "sites_fractional": [["O", 0.5669, 0.3983, 0.6992], ["O", 0.3995, 0.5771, 0.7411], ["Al", 0.6686, 0.2947, 0.0203], ["O", 0.269, 0.0601, 0.3519], ["Al", 0.0945, 0.4241, 0.3462], ["O", 0.8267, 0.1892, 0.3285], ["O", 0.0141, 0.0357, 0.0489], ["Al", 0.5472, 0.3855, 0.5458], ["Al", 0.987, 0.6599, 0.0733], ["O", 0.8673, 0.551, 0.0819], ["O", 0.2316, 0.0938, 0.1326], ["O", 0.6014, 0.2315, 0.8868], ["Al", 0.7579, 0.537, 0.4576], ["Al", 0.0637, 0.6401, 0.3456], ["O", 0.7456, 0.7744, 0.0172], ["Al", 0.4982, 0.9061, 0.6327], ["O", 0.5428, 0.8025, 0.0789], ["Ca", 0.6016, 0.613, 0.704], ["O", 0.2403, 0.1652, 0.5424], ["Al", 0.117, 0.8885, 0.4544], ["O", 0.3711, 0.168, 0.8856], ["O", 0.7524, 0.1653, 0.0529], ["O", 0.1618, 0.3601, 0.8117], ["Al", 0.8901, 0.1038, 0.9811], ["O", 0.1828, 0.3079, 0.3881], ["O", 0.9655, 0.8196, 0.07], ["Al", 0.8555, 0.5082, 0.9008], ["O", 0.7748, 0.2773, 0.7082], ["O", 0.953, 0.1798, 0.8554], ["O", 0.8193, 0.0422, 0.7228], ["O", 0.0532, 0.0325, 0.469], ["Al", 0.6655, 0.9156, 0.0393], ["Al", 0.7517, 0.0117, 0.5822], ["O", 0.1485, 0.2246, 0.9986], ["O", 0.9457, 0.2315, 0.1008], ["O", 0.6276, 0.9714, 0.6778], ["Al", 0.4659, 0.7839, 0.2082], ["Al", 0.277, 0.3162, 0.5139], ["O", 0.5984, 0.9849, 0.9141], ["O", 0.4004, 0.922, 0.2273], ["Al", 0.1061, 0.4198, 0.6874], ["O", 0.4095, 0.4972, 0.9726], ["Al", 0.9948, 0.8542, 0.2212], ["Ca", 0.3915, 0.252, 0.2139], ["O", 0.1273, 0.8853, 0.2972], ["O", 0.5047, 0.1364, 0.3117], ["Al", 0.8313, 0.7803, 0.6401], ["O", 0.7713, 0.8084, 0.7815], ["Al", 0.0436, 0.7171, 0.7877], ["O", 0.4654, 0.1011, 0.0774], ["Al", 0.3292, 0.5721, 0.2921], ["O", 0.1288, 0.6271, 0.0468], ["Al", 0.4189, 0.6239, 0.8841], ["Al", 0.3107, 0.0301, 0.5003], ["O", 0.1895, 0.7457, 0.768], ["O", 0.5675, 0.6539, 0.8847], ["O", 0.4202, 0.3325, 0.4907], ["O", 0.3454, 0.6867, 0.1854], ["O", 0.8283, 0.6367, 0.5553], ["O", 0.6513, 0.9744, 0.1825], ["O", 0.6155, 0.5644, 0.1122], ["Al", 0.6218, 0.687, 0.0179], ["Al", 0.4866, 0.4677, 0.0983], ["O", 0.9828, 0.3213, 0.6638], ["O", 0.3351, 0.7424, 0.9423], ["O", 0.897, 0.9453, 0.2955], ["Al", 0.9352, 0.0758, 0.3769], ["Al", 0.2489, 0.9608, 0.2202], ["O", 0.0181, 0.4128, 0.2219], ["O", 0.0504, 0.1457, 0.2851], ["O", 0.0688, 0.7379, 0.4659], ["Al", 0.7721, 0.2409, 0.466], ["Ca", 0.3581, 0.3765, 0.806], ["O", 0.3973, 0.455, 0.2218], ["Al", 0.2473, 0.7167, 0.0677], ["Al", 0.1516, 0.146, 0.4035], ["Al", 0.8946, 0.1785, 0.7062], ["O", 0.7997, 0.8741, 0.5306], ["O", 0.8035, 0.5072, 0.7536], ["O", 0.8641, 0.1402, 0.5364], ["O", 0.9653, 0.4067, 0.9487], ["Ca", 0.301, 0.6861, 0.6134], ["O", 0.1828, 0.5522, 0.3122], ["O", 0.8085, 0.9689, 0.946], ["Al", 0.5195, 0.6673, 0.4471], ["Al", 0.9903, 0.6351, 0.5633], ["O", 0.0099, 0.8559, 0.8665], ["Al", 0.9346, 0.3985, 0.1022], ["Al", 0.8685, 0.8137, 0.9237], ["O", 0.6252, 0.2599, 0.4928], ["O", 0.0112, 0.5233, 0.4417], ["O", 0.6774, 0.0437, 0.4528], ["Al", 0.506, 0.1147, 0.9312], ["O", 0.2252, 0.4289, 0.5993], ["O", 0.1925, 0.8612, 0.0959], ["O", 0.7271, 0.4092, 0.9291], ["O", 0.043, 0.5609, 0.6883], ["O", 0.6035, 0.5335, 0.4974], ["O", 0.38, 0.6177, 0.4283], ["O", 0.2152, 0.9728, 0.9066], ["O", 0.4563, 0.028, 0.5348], ["Al", 0.0828, 0.1554, 0.13], ["Al", 0.5517, 0.1227, 0.4516], ["Al", 0.8151, 0.2198, 0.1838], ["O", 0.8071, 0.3961, 0.5052], ["Al", 0.2589, 0.1125, 0.9728], ["O", 0.7599, 0.576, 0.3165], ["O", 0.9323, 0.6539, 0.9023], ["O", 0.5272, 0.7608, 0.5716], ["O", 0.9745, 0.7628, 0.6611], ["O", 0.2477, 0.8924, 0.5247], ["O", 0.3927, 0.8771, 0.7345], ["O", 0.5565, 0.7467, 0.3225], ["Al", 0.5129, 0.0308, 0.1992], ["Al", 0.667, 0.3403, 0.7959], ["O", 0.7776, 0.3683, 0.158], ["Ca", 0.72, 0.8728, 0.3448], ["Al", 0.8545, 0.4031, 0.6537], ["Al", 0.7148, 0.9605, 0.8069], ["Al", 0.2852, 0.8481, 0.8338], ["Al", 0.0594, 0.2929, 0.8981], ["Al", 0.0878, 0.9112, 0.9878], ["Al", 0.7462, 0.5233, 0.1784], ["O", 0.984, 0.696, 0.2364], ["O", 0.5486, 0.3294, 0.1031]]}, "run_times": ["r²SCAN and HSE06 on the channel's crystal in our DFT code (8 atoms): 8 s on 16 vCPUs (Intel Xeon).", "melt and quench of the insulator on the channel with PET-MAD, 10 runs (295 atoms): 1,305 to 1,521 s each on 16 vCPUs (AMD EPYC).", "r²SCAN relaxation of the stack in our DFT code, 10 runs (391 atoms): 175 to 639 s each on 16 vCPUs (AMD EPYC, Intel Xeon).", "melt, quench and vibrations of the glass with PET-MAD, on its energy's gradient, 6 runs (125 atoms): 2,494 to 4,776 s each on 4 vCPUs (AMD EPYC, Intel Xeon).", "r²SCAN relaxation of the glass in our DFT code, 6 runs (125 atoms): 129 to 292 s each on 16 vCPUs (AMD EPYC, Intel Xeon).", "levels of the glass in our DFT code, once with HSE06 and twice with dielectric-dependent PBE0, 6 runs (125 atoms): 138 to 217 s each on 16 vCPUs (AMD EPYC)."]}